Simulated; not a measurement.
{"formula": "Na3Hg2IrO6", "space_group": "C2/m", "property": "relaxed structure and formation energy", "method": {"name": "r²SCAN", "program": "dft", "known_error": "On oxides and halides in our tests, it missed measured formation enthalpies by 0.07 eV per atom and volumes by 1% on average. Its competing phases and elements may have used any of our builds. Put on one zero, their energies agreed within 0.13 meV per atom in nine of ten, but about one magnetic run in fifty ended in another state."}, "notes": ["A learned potential took the relaxation's first steps, and DFT finished it. No distortion of lower symmetry was looked for, except any that an order of spins or orbitals brings, so the crystal may be unstable against one.", "The values with spin–orbit coupling rest on a further run, with no atom moved and the spins started along c. All the others leave it out.", "The hull is built from a list of measured and predicted phases of these elements, in the same method. Most of those were relaxed by a learned potential and then loosely by DFT, which in a few left the potential's cell as it was.", "In our tests the cohesive energies of 22 transition metals missed by 0.4 eV per atom on average, and a compound carries its elements' errors in proportion.", "A label such as Na1 counts that element's sites, in the structure's order.", "The formation energy is relative to bcc Na, solid Hg, fcc Ir and O₂ molecules.", "Our list of phases has no other structure of this formula, so none was compared.", "Without a U, r²SCAN can turn an insulating oxide or halide with moments into a metal.", "The magnetic orders were compared without spin–orbit coupling, which is strong on Ir, and can change which is lowest.", "r²SCAN can give a metal moments that are too large, or that the real one lacks, and can choose the wrong order."], "caution": "Some of these results are doubtful; see the notes after them.", "structure": {"cell": {"a": 6, "b": 10.042, "c": 5.662, "beta": 113.79}, "sites": [["Na", "2a", 0, 0, 0], ["Na", "4g", 0, 0.3314, 0], ["Hg", "4h", 0, 0.1686, 0.5], ["Ir", "2d", 0, 0.5, 0.5], ["O", "4i", 0.2924, 0, 0.6923], ["O", "8j", 0.2052, 0.359, 0.7266]], "relaxed_in": "r²SCAN", "before_relaxation": {"source": "a calculated one, made by putting other elements into a structure from the Materials Project or the Crystallography Open Database and relaxing it with the learned potential PET-OMat", "space_group": "C2/m", "cell": {"a": 6.059, "b": 10.35, "c": 5.682, "beta": 112.36}, "sites": [["Na", "2a", 0, 0, 0], ["Na", "4g", 0, 0.3358, 0], ["Hg", "4h", 0, 0.1691, 0.5], ["Ir", "2d", 0, 0.5, 0.5], ["O", "4i", 0.2912, 0, 0.6957], ["O", "8j", 0.2039, 0.3625, 0.7211]]}}, "values": {"formation_energy_eV_per_atom": -1.062, "energy_above_hull_meV_per_atom": 49, "cohesive_energy_eV_per_atom": 3.42, "band_gap_eV": 0.0, "states_at_fermi_level_per_eV_per_atom": 0.04, "unenhanced_sommerfeld_coefficient_mJ_per_K2_per_mol_of_atoms": 0.1, "density_g_per_cm3": 8.07, "volume_Å3_per_atom": 13.01, "magnetic_order": "antiferromagnetic", "kind_of_order_is_decided_in_this_method": true, "net_moment_μB_per_formula_unit": 0.0, "formation_energy_with_spin_orbit_eV_per_atom": -1.064, "band_gap_with_spin_orbit_eV": 0.0, "states_at_fermi_level_with_spin_orbit_per_eV_per_atom": 0.06, "dimensions_of_bonding": 3, "is_polar": false, "nearest_neighbours_Å": {"Ir–O": 1.96, "Na–O": 2.31, "Hg–O": 2.35}, "neighbours": {"Na1": "6 O (4 at 2.31 and 2 at 2.93 Å) [NaO₆ octahedron, uneven bonds, angles 76 to 104°]", "Na2": "6 O (2 at 2.35, 2 at 2.39 and 2 at 2.64 Å) [NaO₆ octahedron, uneven bonds, angles 72 to 98°]", "Hg": "6 O (2 at 2.35, 2 at 2.36 and 2 at 2.58 Å)", "Ir": "6 O (2 at 1.96 and 4 at 1.97 Å) [IrO₆ octahedron]", "O1": "1 Ir at 1.96 Å, 2 Hg at 2.36 Å and 3 Na (2 at 2.39 and 1 at 2.93 Å)", "O2": "1 Ir at 1.97 Å, 3 Na (1 at 2.31, 1 at 2.35 and 1 at 2.64 Å) and 2 Hg at 2.35 and 2.58 Å"}, "shortest_distances_of_other_pairs_Å": {"Na–Hg": 3.19, "Na–Ir": 3.19, "Hg–Ir": 3.33, "Na–Na": 3.33, "Hg–Hg": 3.39}, "lowest_mixture_of_other_formulas": [{"formula": "Na3IrO4", "space_group": "C2/m", "share_of_atoms": 0.667, "formation_energy_eV_per_atom": -1.464, "structure_is_from": "our own calculations"}, {"formula": "HgO", "space_group": "Pnma", "share_of_atoms": 0.333, "formation_energy_eV_per_atom": -0.403, "structure_is_from": "the Materials Project"}], "energy_above_that_mixture_meV_per_atom": 49}, "notes_on_the_results": {"notes": ["The states at the Fermi level are averaged over about 0.1 eV. Its bands overlap so little that this average may be what gives it most of them, so they and the Sommerfeld coefficient are only rough.", "Through its 6 O, each Na shares edges with 6 Na, 4 Hg and 2 Ir, and corners with 4 Hg and 2 Ir. Through its 6 O, Hg shares edges with 6 Na, 3 Hg and 3 Ir, and corners with 6 Na. Through its 6 O, Ir shares edges with 6 Na and 6 Hg, and corners with 6 Na.", "Any gap is under 0.05 eV, as the valence and conduction bands touch or nearly do. They are at most 0.02 eV apart.", "With spin–orbit coupling any gap is at most 0.05 eV.", "By the formula's charges, its Ir has four 5d electrons, and in an octahedron spin–orbit coupling usually leaves such an ion with no moment (J = 0). So the real crystal may well have no moments on Ir, and no order of them. In our tests K₂OsBr₆ and Ba₂YIrO₆ kept their moments even with the coupling, though both are really non-magnetic (Warzanowski et al., doi:10.1103/PhysRevB.108.125120, 2023; and Hammerath et al., arXiv:1707.06027, 2017)."]}, "run_times": {"relaxation_and_ground_state": ["r²SCAN single point, 2 runs (12 atoms): 9 s (192 k-points, light settings) and 11 s (4×4×4 k-mesh, spin-polarised) on 4 vCPUs.", "r²SCAN single point, 14 runs (spin-polarised): from 4 s (12 atoms, 192 k-points, light settings) to 2.5 min (48 atoms, 192 k-points) on 16 vCPUs, summing to 6.0 min.", "r²SCAN relaxation, 2 runs (spin-polarised): 12 s (12 atoms, 294 k-points, 6 steps) and 1.7 min (48 atoms, 36 k-points, 7 steps) on 16 vCPUs.", "r²SCAN single point with band energies, 4 runs (24 atoms, 384 k-points, spin-polarised): from 27 s (bands at 27 k-points) to 2.1 min (bands at 16 k-points) on 16 vCPUs, summing to 4.1 min.", "r²SCAN single point with density of states (24 atoms, 75 k-points, 600-point k-mesh for the density of states, spin-polarised): 58 s on 16 vCPUs (AMD EPYC).", "r²SCAN+SOC single point with density of states (24 atoms, 75 k-points, 600-point k-mesh for the density of states): 5.6 min on 16 vCPUs (AMD EPYC).", "r²SCAN+SOC single point with band energies, 2 runs (24 atoms, 75 k-points): 27 s (bands at 14 k-points) and 46 s (with a search for the band edges over many further k-points) on 16 vCPUs (AMD EPYC).", "Together these used 5.3 vCPU-hours."]}}